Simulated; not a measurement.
{"formula": "C18H20N4", "space_group": "P-1", "property": "relaxed structure and formation energy", "method": {"name": "r²SCAN+rVV10", "program": "dft", "known_error": "On molecular and organic crystals with hydrogen in our tests, none with a Hubbard U, it put 14 formation energies 0.1 eV per atom below their measured enthalpies, and made volumes 5% too small, on average. Its competing phases and elements may have used any of our builds. Put on one zero, their energies agreed within 0.13 meV per atom in nine of ten, but about one magnetic run in fifty ended in another state."}, "notes": ["The hull is built from a list of measured and predicted phases of these elements, in the same method. Most of those were relaxed by a learned potential and then loosely by DFT, which in a few left the potential's cell as it was.", "The formation energy leaves out zero-point energy, which matters with so much hydrogen.", "The cohesive energy is relative to free atoms, and not to free molecules.", "An organic compound can lie far above the hull and still keep, since its bonds change only over high barriers.", "The groups are judged by their atoms' distances, and leave out bonds to metals.", "A label such as C1 counts that element's sites, in the structure's order.", "The formation energy is relative to graphite, H₂ molecules and N₂ molecules.", "Our list of phases has no other structure of this formula, so none was compared.", "In a crystal of molecules, the gap in r²SCAN+rVV10 was typically 35 to 45% narrower than by G₀W₀ in our tests."], "structure": {"cell": {"a": 5.529, "b": 8.239, "c": 8.733, "alpha": 72.75, "beta": 75.86, "gamma": 85.79}, "sites": [["C", "2i", 0.0149, 0.2945, 0.0117], ["C", "2i", 0.0714, 0.104, 0.2657], ["C", "2i", 0.1404, 0.2516, 0.1373], ["C", "2i", 0.1235, 0.9921, 0.7365], ["C", "2i", 0.1797, 0.809, 0.9795], ["C", "2i", 0.3074, 0.6332, 0.5003], ["C", "2i", 0.3253, 0.7666, 0.1063], ["C", "2i", 0.4476, 0.5972, 0.3396], ["C", "2i", 0.4677, 0.5883, 0.6263], ["H", "2i", 0.0612, 0.4065, 0.9074], ["H", "2i", 0.1683, 0.0635, 0.3646], ["H", "2i", 0.1802, 0.1094, 0.6389], ["H", "2i", 0.134, 0.5594, 0.5503], ["H", "2i", 0.2878, 0.332, 0.1361], ["H", "2i", 0.255, 0.7676, 0.4742], ["H", "2i", 0.365, 0.613, 0.7414], ["H", "2i", 0.3645, 0.332, 0.4186], ["H", "2i", 0.3868, 0.3198, 0.7122], ["H", "2i", 0.4693, 0.8588, 0.0906], ["N", "2i", 0.2497, 0.9504, 0.8548], ["N", "2i", 0.2871, 0.6299, 0.2248]], "relaxed_in": "r²SCAN+rVV10", "before_relaxation": {"source": "a measured one from the Crystallography Open Database", "space_group": "P-1", "cell": {"a": 5.795, "b": 8.387, "c": 8.767, "alpha": 72.31, "beta": 76.99, "gamma": 86.49}, "sites": [["C", "2i", 0.0012, 0.2907, 0.0119], ["C", "2i", 0.0604, 0.1009, 0.2625], ["C", "2i", 0.1257, 0.2457, 0.1363], ["C", "2i", 0.1275, 0.9907, 0.7384], ["C", "2i", 0.1865, 0.8086, 0.9794], ["C", "2i", 0.3149, 0.6277, 0.5], ["C", "2i", 0.3301, 0.7647, 0.1059], ["C", "2i", 0.448, 0.5978, 0.3406], ["C", "2i", 0.4681, 0.5827, 0.6281], ["H", "2i", 0.0438, 0.3875, 0.9227], ["H", "2i", 0.1428, 0.0654, 0.3478], ["H", "2i", 0.1703, 0.0893, 0.6514], ["H", "2i", 0.1699, 0.5596, 0.5425], ["H", "2i", 0.2515, 0.3124, 0.1344], ["H", "2i", 0.2696, 0.7456, 0.4788], ["H", "2i", 0.3764, 0.5984, 0.7309], ["H", "2i", 0.3941, 0.3421, 0.4102], ["H", "2i", 0.413, 0.3261, 0.7069], ["H", "2i", 0.4518, 0.8377, 0.0984], ["N", "2i", 0.2541, 0.9488, 0.8553], ["N", "2i", 0.2926, 0.6313, 0.2237]]}}, "values": {"formation_energy_eV_per_atom": -0.016, "energy_above_hull_meV_per_atom": 184, "cohesive_energy_eV_per_atom": 4.89, "band_gap_eV": 3.11, "gap_is_direct": true, "least_direct_gap_eV": 3.11, "density_g_per_cm3": 1.32, "volume_Å3_per_atom": 8.77, "magnetic_order": "none", "covalent_groups_of_non_metals_per_formula_unit": {"C18H20N4": 1}, "dimensions_of_bonding": 0, "is_polar": false, "nearest_neighbours_Å": {"C–H": 1.08, "C–N": 1.27}, "neighbours": {"C1, C2 and C3": "1 H at 1.08 Å and 2 C at 1.38 to 1.40 Å (C–C–C 118 to 119°)", "C4 and C7": "1 H at 1.09 to 1.10 Å, 1 N at 1.27 to 1.33 Å and 1 C at 1.39 to 1.47 Å (N–C–C 122 to 124°)", "C5": "1 N at 1.34 Å and 2 C at 1.40 and 1.47 Å", "C6 and C9": "2 H at 1.09 to 1.10 Å (107° apart) and 2 C at 1.52 to 1.53 Å (C–C–C 111 to 112°)", "C8": "1 H at 1.10 Å, 1 N at 1.45 Å and 2 C at 1.53 Å", "H1, H2, H3, H4, H5, H6, H7, H8, H9 and H10": "1 C at 1.08 to 1.10 Å", "N1": "2 C at 1.33 and 1.34 Å (117° apart)", "N2": "2 C at 1.27 and 1.45 Å (117° apart)"}, "lowest_mixture_of_other_formulas": [{"formula": "NH3", "space_group": "P2_13", "share_of_atoms": 0.381, "formation_energy_eV_per_atom": -0.365, "structure_is_from": "the Materials Project"}, {"formula": "C", "share_of_atoms": 0.381}, {"formula": "CH4", "space_group": "I-43m", "share_of_atoms": 0.238, "formation_energy_eV_per_atom": -0.258, "structure_is_from": "the Materials Project"}], "energy_above_that_mixture_meV_per_atom": 184}, "measured": ["Measured at 223 K: a = 5.795 Å, b = 8.387 Å, c = 8.767 Å, α = 72.31°, β = 76.99° and γ = 86.49° (Lai et al., CrystEngComm, 2006; COD 7203667). The relaxed volume is 6.8% smaller. In the measured cell, the relaxed fractional coordinates put every atom but H within 0.11 Å of its measured place, and every H within 0.28 Å. A measured place of H is often rough, above all where it was found with X-rays, which hardly see H and put it too near the atom that it is bonded to.", "Measured: volume 9.42 Å³/atom (223 K, diffraction)."], "notes_on_the_results": {"notes": ["DFT reaches this structure both by itself and after a learned potential has taken the relaxation's first steps. No distortion of lower symmetry was looked for, except any that an order of spins or orbitals brings, so the crystal may be unstable against one.", "Its volume ends 7% smaller than in the measured structure from which it began. The calculation leaves out thermal and zero-point expansion.", "The strongest bonds, judged by their lengths, form separate C₁₈H₂₀N₄ groups, and the shortest contact between those is H–H at 2.30 Å. Between atoms other than H it is C–C at 3.21 Å.", "No moments survive from a start with parallel spins.", "The band gap is direct, at Γ. The valence bands are as high at a point near k = (0.21, −0.21, 0), to within 0.01 eV. Here k is in the reciprocal axes of the conventional cell."]}, "run_times": {"relaxation_and_ground_state": ["The learned potential PET-MAD, first guess at the structure, which DFT may not use (42 atoms): 62 s on 4 vCPUs (AMD EPYC).", "r²SCAN+rVV10 single point, 2 runs (42 atoms, 36 k-points, spin-polarised): 12 s each on 16 vCPUs (AMD EPYC).", "r²SCAN+rVV10 relaxation, 5 runs (42 atoms): from 9 s (36 k-points, 2 steps) to 30 s (36 k-points, 16 steps) on 16 vCPUs (AMD EPYC), summing to 91 s.", "r²SCAN+rVV10 single point with band energies, 2 runs (42 atoms, 36 k-points): 8 s (bands at 22 k-points) and 13 s (bands at 112 k-points) on 16 vCPUs (AMD EPYC).", "Together these used 40 vCPU-minutes."]}}